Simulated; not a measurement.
{"formula": "Fe2Co", "space_group": "P4/mmm", "property": "relaxed structure and formation energy", "method": {"name": "r²SCAN", "program": "dft", "known_error": "On magnetic metals in our tests, it missed measured formation enthalpies by 0.08 eV per atom and volumes by 2% on average. Its competing phases and elements may have used any of our builds. Put on one zero, their energies agreed within 0.13 meV per atom in nine of ten, but about one magnetic run in fifty ended in another state."}, "notes": ["A learned potential took the relaxation's first steps, and DFT finished it. No distortion of lower symmetry was looked for, except any that an order of spins or orbitals brings, so the crystal may be unstable against one.", "The hull is built from a list of measured and predicted phases of these elements, in the same method. Most of those were relaxed by a learned potential and then loosely by DFT, which in a few left the potential's cell as it was.", "In our tests the cohesive energies of 22 transition metals missed by 0.4 eV per atom on average, and a compound carries its elements' errors in proportion.", "The states at the Fermi level are averaged over about 0.1 eV.", "A label such as Fe1 counts that element's sites, in the structure's order.", "The formation energy is relative to ferromagnetic bcc Fe and ferromagnetic fcc Co (lower in r²SCAN than its usual form).", "r²SCAN puts the magnetic metals Cr, Fe and Co too low in energy beside many of their compounds, so one that has been made can seem unstable, most of all where that element is among its competing phases. In our tests, the formation energies of CoSb, Co₂P, Zr₂Co, HfCo₂, FeGe, FeSi and Cr₃Si lay about 0.1 to 0.2 eV per atom above measured ones, but those of Pt's alloys with Cr or Fe (CrPt₃, FePt, FePt₃ and Fe₃Pt) lay about as far below.", "r²SCAN can give a metal moments that are too large, or that the real one lacks, and can choose the wrong order."], "caution": "Some of these results are doubtful; see the notes after them.", "values": {"formation_energy_eV_per_atom": -0.165, "energy_above_hull_meV_per_atom": 1, "cohesive_energy_eV_per_atom": 4.85, "band_gap_eV": 0.0, "states_at_fermi_level_per_eV_per_atom": 0.38, "unenhanced_sommerfeld_coefficient_mJ_per_K2_per_mol_of_atoms": 0.89, "density_g_per_cm3": 8.22, "volume_Å3_per_atom": 11.49, "magnetic_order": "ferromagnetic", "kind_of_order_is_decided_in_this_method": true, "net_moment_μB_per_formula_unit": 7.36, "dimensions_of_bonding": 3, "is_polar": false, "nearest_neighbours_Å": {"Fe–Co": 2.45, "Fe–Fe": 2.48}, "neighbours": {"Fe1": "8 Co at 2.45 Å and 6 Fe at 2.83 Å", "Fe2": "12 Fe (8 at 2.48 and 4 at 2.83 Å) and 2 Co at 2.88 Å", "Fe3": "4 Co at 2.45 Å and 10 Fe (4 at 2.48, 5 at 2.83 and 1 at 2.93 Å)", "Co": "9 Fe (8 at 2.45 and 1 at 2.88 Å) and 5 Co (1 at 2.82 and 4 at 2.83 Å)"}, "lowest_mixture_of_other_formulas": [{"formula": "Fe5Co3", "space_group": "Im-3m", "share_of_atoms": 0.533, "formation_energy_eV_per_atom": -0.182, "structure_is_from": "the Materials Project"}, {"formula": "Fe5Co2", "space_group": "R-3m", "share_of_atoms": 0.467, "formation_energy_eV_per_atom": -0.146, "structure_is_from": "Alexandria"}], "energy_above_that_mixture_meV_per_atom": 1}, "structure": {"cell": {"a": 2.834, "c": 8.585}, "sites": [["Fe", "1a", 0, 0, 0], ["Fe", "1d", 0.5, 0.5, 0.5], ["Fe", "2g", 0, 0, 0.3295], ["Co", "2h", 0.5, 0.5, 0.1644]], "relaxed_in": "r²SCAN", "before_relaxation": {"source": "a calculated one from the Alexandria database", "space_group": "P4/mmm", "cell": {"a": 2.851, "c": 8.536}, "sites": [["Fe", "1a", 0, 0, 0], ["Fe", "1d", 0.5, 0.5, 0.5], ["Fe", "2g", 0, 0, 0.3325], ["Co", "2h", 0.5, 0.5, 0.1653]]}}, "notes_on_the_results": {"notes": ["Another structure of this formula, one from Alexandria in space group Cmmm, lies 1 meV per atom above the crystal, which counts as a tie, and has nearly the same volume."]}, "run_times": {"relaxation_and_ground_state": ["The learned potential PET-OMat, first guess at the structure, which DFT may not use (6 atoms): 15 s on 4 vCPUs (AMD EPYC).", "r²SCAN single point, 25 runs: from 8 s (6 atoms, 128 k-points, spin-polarised) to 47 s (12 atoms, 216 k-points, spin-polarised, light settings) on 4 vCPUs (Intel Xeon), summing to 9.7 min.", "r²SCAN single point, 4 runs (12 atoms, 256 k-points, spin-polarised, light settings): 11 to 15 s each on 16 vCPUs (Intel Xeon), summing to 50 s.", "r²SCAN relaxation, 3 runs (6 atoms, 486 k-points, spin-polarised): from 27 s (6 steps) to 35 s (7 steps) on 4 vCPUs (Intel Xeon), summing to 91 s.", "r²SCAN relaxation, 2 runs (12 atoms, spin-polarised): 24 s (294 k-points, 4 steps) and 41 s (320 k-points, 7 steps) on 16 vCPUs (Intel Xeon).", "r²SCAN single point, 2 runs (6 atoms, 432 k-points, spin-polarised, light settings): 30 s to 3.0 min each on 4 vCPUs (Intel Xeon).", "r²SCAN single point with band energies (6 atoms, 1,152 k-points, bands at 288 k-points, spin-polarised): 16 s on 16 vCPUs (Intel Xeon).", "Together these used 95 vCPU-minutes."]}}